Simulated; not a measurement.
{"formula": "HgCdO2", "space_group": "R-3m", "property": "point defect", "of": {"defect": "In on Cd's site"}, "method": {"name": "r²SCAN supercell at one k-point, searched from several starting structures in PBEsol, corrected for its size, and set against HSE06's band edges", "program": "VASP 6.6.1, with our DFT code for the band edges and the permittivity, and pydefect 0.10.1 for the correction"}, "notes": ["Charges from +1 to −1 were calculated, in a supercell of 48 atoms whose images lie 9.6 Å apart. There, at one mean-value k-point, away from Γ, VASP relaxed ten defect structures with PBEsol, and then, with r²SCAN, the best at each charge that the defect held. A relaxation stops, often at its first step in the second functional, once it is predicted to gain under 4 meV more in the first or 8 meV in the second, and that gain is counted. One that runs out of steps may have up to 50 meV left. The size correction (after Kumagai and Oba) uses a static permittivity of 7.4 to 10.5 by axis.", "Only the nearest neighbours are listed, so longer bonds may be left out.", "The remaining notes are on the crystal's structure and ground state.", "The gap of an oxide of Zn, Cd, In or tetravalent Sn in r²SCAN is often half the real one."], "caution": "Some of these results are doubtful; see the notes after them.", "values": {"host_band_gap_eV": 1.92, "stable_charges": [1, 0], "transition_levels": [{"charges": "+1/0", "above_valence_band_eV": 1.85, "below_conduction_band_eV": 0.06, "kind": "shallow donor"}], "formation_energy_with_fermi_level_at_valence_band_top_eV": {"+1": -1.5, "0": 0.36}, "formation_energy_with_fermi_level_in_mid_gap_eV": -0.54, "growth_for_these_energies": {"chemical_potentials_from_elements_at_0_K_eV": {"In": -3.34, "Cd": -1.61}, "in_equilibrium_with": ["elemental Hg", "solid CdO from the Materials Project", "solid CdIn₂O₄ from the Materials Project"]}}, "structure": {"cell": {"a": 3.49, "c": 18.682}, "sites": [["Hg", "3a", 0, 0, 0], ["Cd", "3b", 0, 0, 0.5], ["O", "6c", 0, 0, 0.1057]], "relaxed_in": "r²SCAN", "starting_structure": "a calculated one from the Materials Project"}, "ground_state": {"method": "r²SCAN", "program": "our DFT code", "energy_above_hull_meV_per_atom": 0, "magnetic_order": "none"}, "notes_on_the_results": {"notes": ["Aligned by the mean electrostatic potential, HSE06's valence-band top lies 0.70 eV below r²SCAN's, and its conduction-band bottom 0.35 eV above r²SCAN's, whose gap is 0.87 eV with the supercell's settings. These values leave out spin–orbit coupling, which widens the ground state's gap by 0.04 eV. Unless it is said below, a deep level stays put while those edges move, so its depth changes by that edge's shift.", "The level (+1/0) is shallow: no deeper state of its electron was found by a search that began in PBEsol, and a hydrogen-like model with a calculated band mass of 0.33 free-electron masses binds it by roughly 0.065 eV.", "At a charge of +1, it has 6 O at 2.19 Å, where Cd had 6 O at 2.31 Å.", "By these energies the crystal can't form from O₂ at 1000 K and 1 bar (−1.10 eV for O), so the growth that needs the least of that gas is taken, whether or not it is the best.", "At a charge of −1 the extra electrons spread widely from each of the search's usual starting structures that settled in PBEsol, whose conduction band lies too low. So four distorted starting structures were relaxed again at a k-point where that band lies 0.75 eV higher. None gave a settled structure with those electrons localised in the gap. A DX centre isn't ruled out.", "With the Fermi level less than 1.50 eV above the valence-band top its energy is below zero, so it would form until it had pushed the Fermi level back."], "on_the_method": {"known_error": "Twenty donors' levels were 0.15 eV from measured ones on average, but the seven deeper than 0.1 eV were 0.4 off and the worst 1.4; formation energies were 0.5 eV off for Schottky and Frenkel pairs, nearly all in halides, and a like calculation of neutral oxygen vacancies was 0.8 eV off."}}, "run_times": {"this_property": ["Our DFT code, HSE06 single point (4 atoms, 256 k-points): 15 s on 16 vCPUs (AMD EPYC).", "Our DFT code, r²SCAN single point with band energies (4 atoms, 432 k-points, bands at 4 k-points): 5 s on 4 vCPUs (AMD EPYC).", "Our DFT code, r²SCAN DFPT Γ-point phonons, permittivity and Born charges with their ground state (4 atoms, 432 k-points, 1,372-point k-mesh for the density and further k-points of its own for the field's response): 41 s on 16 vCPUs (AMD EPYC).", "pydefect, finite-size charge corrections, 9 runs: 2 s each on 4 vCPUs (AMD EPYC), summing to 18 s.", "Its runs, timed or not, include those on the perfect crystal, and any on an element, but not those behind its hull of competing phases."]}}